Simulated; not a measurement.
{"subject": "A step of wet etching: the Si–O bond of SiF₂–O in the ring SiF₂O(SiH₂O)₄, attacked in water by F⁻, with 3 further water molecules", "context": "The cluster is a free molecule that stands for one site of SiO₂, with no lattice to hold it. The etchant is met in ammonium fluoride and buffered HF. Clusters and etchants are crossed systematically, so this needn't be a workable etch, and one step's rate isn't a film's etch rate.", "cluster_smiles": "F[Si:1]1(F)O[SiH2]O[SiH2]O[SiH2]O[SiH2][O:2]1", "etchant_smiles": "[F-:3]", "numbered_atoms": "1 is the centre, 2 leaves it, and 3 or an atom like it attacks. Protons on N, O, S and halogens are free to move, so the names are of the starting forms.", "total_charge": -1, "method": {"search": "A learned potential (OrbMol-v2), with a correction for the solvent that we fitted to DFT, searched at random for the complexes, intermediates and saddles, with protons passing directly or by way of the other molecules. It kept only paths on which the named etchant breaks the named bond, though a water may bind the centre too, and which leave the cluster's other bonds whole. So an attack by another of the molecules, on another bond or on a capping group may be faster. Most of that search ran on a quicker network that we taught to copy the potential, which then refined the lowest. All structures are closed shells, so no path by way of radicals, or of the solid's own electrons and holes, was searched.", "structures_and_vibrations": "B3LYP-D4 in PySCF, in a C-PCM continuum of water with SMD's radii (but at least 2 Å for metals), then converged the lowest candidates, followed each saddle downhill to both its ends by relaxations in short steps, and gave the vibrations, by differences of its forces. Its basis is def2-SVP on H to F, and def2-TZVP on heavier atoms without the main groups' f functions, with diffuse functions on N, chalcogens and halogens. Every structure, vibration and energy here is from DFT or beyond. ", "energies": "Final energies are single points by PySCF, in the def2-TZVPD basis with density fitting, in SMD's continuum of water at 25 °C, with SMD18's radii for Br and I and at least 2 Å for each metal. Elements past Kr have def2's scalar-relativistic core potentials, and there is no other relativity, no spin–orbit coupling and no counterpoise correction. The second continuum is C-PCM, with 1.2 times the van der Waals radii (1.32 Å for H, and at least 2.4 Å for metals) and no surface tensions. The values in a vacuum are on the same structures. There most ions with two or more negative charges don't bind their last electrons, which only the basis holds in. CCSD(T) is a composite estimate of its basis limit in a vacuum, with ωB97M-V's solvation energy added: Hartree–Fock in quadruple zeta, MP2's correlation extrapolated from triple and quadruple zeta (both by PySCF), and Psi4's DLPNO-CCSD(T) less its local MP2 in triple zeta, with its normal cut-offs, but for a tight one on pairs and looser ones on triples. The bases are jun-cc-pV(n+d)Z for H, B to F and Al to Cl, cc-pwCVnZ for the d block, and aug-cc-pwCVnZ less its highest diffuse shell for the heavier p block, with core potentials from Cu on. The d block's outer cores and the heavier p block's d shells are correlated, and other cores are frozen. On 14 small reactions of ours, the local approximation was 0.014 eV (0.6% of their mean size) from canonical CCSD(T) on average, and at most 0.04 eV (3%), and bound every complex a little too weakly.", "charges_and_bond_orders": "Charges, Wiberg's bond orders (both in intrinsic atomic orbitals) and frontier levels are ωB97M-V's in SMD. Atoms are numbered by their lines in that point's own structure, and angles are in degrees.", "free_energies": "A free energy adds to each method's energy the zero-point and thermal terms of a rigid rotor and harmonic oscillator, with Grimme's free-rotor entropy for soft modes, at 1 mol/L. Each state is the lowest arrangement that was found for it, with no symmetry number or entropy of conformers, so values are for one bond. Changes of conformer and of hydrogen bonds, the moves of protons away from an intermediate's centre or within the reactants' and products' complexes, and a metal's uptake of water are all taken to be fast.", "barriers_and_rates": "The barrier is the largest rise in free energy along the path, from the separate reactants, their complex, or any intermediate that is reached before that rise's top. B3LYP-D4, with estimated thermal terms, judges which minima off the path are so reached. But where such a minimum seemed deep enough to raise the barrier, and its way in lay within about 30 kJ/mol of that top, ωB97M-V at 25 °C settles it for all methods. Every method's barrier is along the path that is lowest by ωB97M-V, which needn't be its own lowest. Rates are Eyring's, with no tunnelling or recrossing. The continuum is that of pure water at 25 °C at every temperature, which is a rough stand-in for a hot or concentrated bath, and its own entropy is counted in the energy. Bringing molecules together costs a gas's entropy here, so a barrier from the separate reactants probably grows too fast with temperature, by roughly 15 kJ/mol in 100 K, and these rates give no reliable activation energy."}, "known_errors": "These calculations missed their check against measurements, in every method. On 31 measured rates of molecules in water, ωB97M-V's barriers are 13 kJ/mol (17%) off on average, which is over a hundredfold in rate. It orders 49 of 53 clearly different pairs of molecules' rates rightly, but its differences are about as far off as the measured ones are large. Against 19 etch rates of Si, Ge and their compounds, each taken as one site's barrier, it's 27 kJ/mol (30%) off, and orders only 16 of 21 clear pairs rightly, so it doesn't predict selectivities. Its 22 activation energies are 30 kJ/mol (51%) too low on average. No molecule tested an oxidation, fluoride's attack on Si, or any bond of Si or Ge but Si–O, and nothing tested HfO₂, ZrO₂, a low-k film or any III–V compound but AlN. For Si–O bonds, ωB97M-V's barriers are 13 kJ/mol (19%) too high on average for four methylsiloxanes with H₃O⁺ and OH⁻, but 30 (30%) too low against six etch rates of silica. In our own tests, three new searches in place of the one, with an earlier and less thorough way of following them up, moved 102 barriers by 4 kJ/mol (6%) on average, 13 of them by over 10, and by at most 26. Converging and vibrating the structures again in a triple-zeta basis on every atom moved 21 smaller cases' barriers by 1.2 kJ/mol (1.4%) on average, and by at most 4. The forces leave out the grid's response. Adding it, on a finer grid, moved 34 structures' free energies by 0.3 kJ/mol on average (0.4% of a typical barrier), and by at most 3.", "separate_reactants": {"about": "The zero of every level is the cluster alone at 1 mol/L, and the etchant together with its waters at 1 mol/L, each in the continuum.", "cluster": {"centre": "Si2", "centre's_charge": 2.08, "centre's_neighbours": [{"atoms": "Si2–O12", "group": "O(Si), which leaves", "length_ang": 1.596, "bond_order": 0.77, "charge": -1.02, "hydrogen_bonds_accepted": 0}, {"atoms": "Si2–F1", "group": "F", "length_ang": 1.593, "bond_order": 0.65, "charge": -0.57, "hydrogen_bonds_accepted": 0, "angle_from_the_leaving_atom": 109}, {"atoms": "Si2–F3", "group": "F", "length_ang": 1.595, "bond_order": 0.64, "charge": -0.57, "hydrogen_bonds_accepted": 0, "angle_from_the_leaving_atom": 110}, {"atoms": "Si2–O4", "group": "O(Si)", "length_ang": 1.593, "bond_order": 0.77, "charge": -1.02, "hydrogen_bonds_accepted": 0, "angle_from_the_leaving_atom": 114}], "highest_filled_eV": -10.875, "lowest_empty_eV": 0.789}, "etchant_with_its_waters": {"molecules": "F⁻ + 3 H₂O", "highest_filled_eV": -11.043, "imaginary_modes_counted_as_real_per_cm": ["44i"]}}, "mechanism": "associative: the centre takes a new group, and the bond breaks afterwards", "lowest_path_found": [{"point": "the reactants' complex", "molecules": "Si₅H₈O₅F₂ + F⁻ + 3 H₂O", "free_energy_at_25_C_kJ_per_mol": {"ωB97M-V": 22.8, "PBE0-D3(BJ)": 33.3, "r²SCAN-D4": 19.9, "LC-ωPBE-D3(BJ)": 30.5, "ωB97M-V in C-PCM": 31.5}, "energy_without_thermal_terms_by_ωB97M-V_kJ_per_mol": -45.8, "centre": "Si2", "centre's_charge": 2.05, "centre's_neighbours": [{"atoms": "Si2–O12", "group": "O(Si), which leaves", "length_ang": 1.6, "bond_order": 0.76, "charge": -1.01, "hydrogen_bonds_accepted": 0}, {"atoms": "Si2–F1", "group": "F", "length_ang": 1.615, "bond_order": 0.61, "charge": -0.59, "hydrogen_bonds_accepted": 0, "angle_from_the_leaving_atom": 103}, {"atoms": "Si2–F3", "group": "F", "length_ang": 1.596, "bond_order": 0.64, "charge": -0.57, "hydrogen_bonds_accepted": 0, "angle_from_the_leaving_atom": 115}, {"atoms": "Si2–O4", "group": "O(Si)", "length_ang": 1.595, "bond_order": 0.75, "charge": -1.01, "hydrogen_bonds_accepted": 0, "angle_from_the_leaving_atom": 117}]}, {"point": "saddle 1", "what": "Between the two ends of its descents, Si2–F13 forms.", "unstable_mode_per_cm": "149i", "that_mode_mostly_changes": ["Si2–F13"], "free_energy_at_25_C_kJ_per_mol": {"ωB97M-V": 20.3, "PBE0-D3(BJ)": 32.8, "r²SCAN-D4": 19.0, "LC-ωPBE-D3(BJ)": 29.2, "ωB97M-V in C-PCM": 28.2}, "energy_without_thermal_terms_by_ωB97M-V_kJ_per_mol": -49.2, "note": "By ωB97M-V, with the thermal terms, it lies under a neighbouring minimum, and so is no barrier from that side.", "centre": "Si2", "centre's_charge": 2.03, "centre's_neighbours": [{"atoms": "Si2–O12", "group": "O(Si), which leaves", "length_ang": 1.61, "bond_order": 0.75, "charge": -1.01, "hydrogen_bonds_accepted": 0}, {"atoms": "Si2–F1", "group": "F", "length_ang": 1.629, "bond_order": 0.59, "charge": -0.6, "hydrogen_bonds_accepted": 0, "angle_from_the_leaving_atom": 100}, {"atoms": "Si2–F3", "group": "F", "length_ang": 1.602, "bond_order": 0.64, "charge": -0.57, "hydrogen_bonds_accepted": 0, "angle_from_the_leaving_atom": 117}, {"atoms": "Si2–O4", "group": "O(Si)", "length_ang": 1.601, "bond_order": 0.74, "charge": -1.01, "hydrogen_bonds_accepted": 0, "angle_from_the_leaving_atom": 119}, {"atoms": "Si2–F13", "group": "F", "length_ang": 2.354, "bond_order": 0.16, "charge": -0.63, "hydrogen_bonds_accepted": 3, "angle_from_the_leaving_atom": 80}]}, {"point": "intermediate 1", "what": "an adduct", "molecules": "Si₅H₈O₅F₃⁻ + 3 H₂O", "free_energy_at_25_C_kJ_per_mol": {"ωB97M-V": -16.1, "PBE0-D3(BJ)": -7.6, "r²SCAN-D4": -16.8, "LC-ωPBE-D3(BJ)": -6.4, "ωB97M-V in C-PCM": -16.9}, "energy_without_thermal_terms_by_ωB97M-V_kJ_per_mol": -96.8, "centre": "Si2", "centre's_charge": 1.99, "centre's_neighbours": [{"atoms": "Si2–O12", "group": "O(Si), which leaves", "length_ang": 1.657, "bond_order": 0.68, "charge": -1.01, "hydrogen_bonds_accepted": 0}, {"atoms": "Si2–F1", "group": "F", "length_ang": 1.719, "bond_order": 0.48, "charge": -0.62, "hydrogen_bonds_accepted": 1, "angle_from_the_leaving_atom": 90}, {"atoms": "Si2–F3", "group": "F", "length_ang": 1.637, "bond_order": 0.6, "charge": -0.6, "hydrogen_bonds_accepted": 0, "angle_from_the_leaving_atom": 119}, {"atoms": "Si2–O4", "group": "O(Si)", "length_ang": 1.66, "bond_order": 0.67, "charge": -1.02, "hydrogen_bonds_accepted": 0, "angle_from_the_leaving_atom": 122}, {"atoms": "Si2–F13", "group": "F", "length_ang": 1.716, "bond_order": 0.49, "charge": -0.63, "hydrogen_bonds_accepted": 0, "angle_from_the_leaving_atom": 92}]}, {"point": "saddle 2", "what": "Between the two ends of its descents, Si2–O16 forms.", "unstable_mode_per_cm": "83i", "that_mode_mostly_changes": ["Si2–O16"], "free_energy_at_25_C_kJ_per_mol": {"ωB97M-V": 1.6, "PBE0-D3(BJ)": 15.7, "r²SCAN-D4": 2.8, "LC-ωPBE-D3(BJ)": 12.4, "ωB97M-V in C-PCM": -0.1}, "energy_without_thermal_terms_by_ωB97M-V_kJ_per_mol": -77.1, "centre": "Si2", "centre's_charge": 1.97, "centre's_neighbours": [{"atoms": "Si2–O12", "group": "O(Si), which leaves", "length_ang": 1.663, "bond_order": 0.65, "charge": -1.02, "hydrogen_bonds_accepted": 0}, {"atoms": "Si2–F1", "group": "F", "length_ang": 1.693, "bond_order": 0.52, "charge": -0.62, "hydrogen_bonds_accepted": 0, "angle_from_the_leaving_atom": 96}, {"atoms": "Si2–F3", "group": "F", "length_ang": 1.661, "bond_order": 0.57, "charge": -0.61, "hydrogen_bonds_accepted": 0, "angle_from_the_leaving_atom": 106}, {"atoms": "Si2–O4", "group": "O(Si)", "length_ang": 1.701, "bond_order": 0.61, "charge": -1.0, "hydrogen_bonds_accepted": 1, "angle_from_the_leaving_atom": 107}, {"atoms": "Si2–F13", "group": "F", "length_ang": 1.689, "bond_order": 0.52, "charge": -0.63, "hydrogen_bonds_accepted": 0, "angle_from_the_leaving_atom": 97}, {"atoms": "Si2–O16", "group": "OH₂", "length_ang": 2.9, "bond_order": 0.07, "charge": -0.8, "hydrogen_bonds_accepted": 0, "angle_from_the_leaving_atom": 177}], "other_imaginary_modes_counted_as_real_per_cm": ["15i"]}, {"point": "intermediate 2", "what": "an adduct", "molecules": "Si₅H₁₀O₆F₃⁻ + 2 H₂O", "free_energy_at_25_C_kJ_per_mol": {"ωB97M-V": -7.3, "PBE0-D3(BJ)": 6.3, "r²SCAN-D4": -7.8, "LC-ωPBE-D3(BJ)": 1.7, "ωB97M-V in C-PCM": -10.1}, "energy_without_thermal_terms_by_ωB97M-V_kJ_per_mol": -96.5, "centre": "Si2", "centre's_charge": 1.93, "centre's_neighbours": [{"atoms": "Si2–O12", "group": "O(Si), which leaves", "length_ang": 1.752, "bond_order": 0.54, "charge": -1.0, "hydrogen_bonds_accepted": 1}, {"atoms": "Si2–F1", "group": "F", "length_ang": 1.688, "bond_order": 0.52, "charge": -0.64, "hydrogen_bonds_accepted": 0, "angle_from_the_leaving_atom": 93}, {"atoms": "Si2–F3", "group": "F", "length_ang": 1.715, "bond_order": 0.5, "charge": -0.64, "hydrogen_bonds_accepted": 0, "angle_from_the_leaving_atom": 175}, {"atoms": "Si2–O4", "group": "O(Si)", "length_ang": 1.738, "bond_order": 0.55, "charge": -1.03, "hydrogen_bonds_accepted": 0, "angle_from_the_leaving_atom": 91}, {"atoms": "Si2–F13", "group": "F", "length_ang": 1.69, "bond_order": 0.52, "charge": -0.64, "hydrogen_bonds_accepted": 0, "angle_from_the_leaving_atom": 90}, {"atoms": "Si2–O16", "group": "OH₂", "length_ang": 1.957, "bond_order": 0.35, "charge": -0.69, "hydrogen_bonds_accepted": 0, "angle_from_the_leaving_atom": 89}]}, {"point": "saddle 3", "what": "Between the two ends of its descents, H25 moves from O14 to O12, H27 moves from O16 to O15 and H28 moves from O15 to O14.", "unstable_mode_per_cm": "403i", "that_mode_mostly_changes": ["O15–H28", "O14–H28"], "free_energy_at_25_C_kJ_per_mol": {"ωB97M-V": 31.7, "PBE0-D3(BJ)": 37.9, "r²SCAN-D4": 18.7, "LC-ωPBE-D3(BJ)": 35.6, "ωB97M-V in C-PCM": 33.1}, "energy_without_thermal_terms_by_ωB97M-V_kJ_per_mol": -50.7, "centre": "Si2", "centre's_charge": 1.92, "centre's_neighbours": [{"atoms": "Si2–O12", "group": "O(Si), which leaves", "length_ang": 1.815, "bond_order": 0.47, "charge": -0.97, "hydrogen_bonds_accepted": 1}, {"atoms": "Si2–F1", "group": "F", "length_ang": 1.718, "bond_order": 0.5, "charge": -0.65, "hydrogen_bonds_accepted": 0, "angle_from_the_leaving_atom": 89}, {"atoms": "Si2–F3", "group": "F", "length_ang": 1.731, "bond_order": 0.48, "charge": -0.64, "hydrogen_bonds_accepted": 0, "angle_from_the_leaving_atom": 178}, {"atoms": "Si2–O4", "group": "O(Si)", "length_ang": 1.759, "bond_order": 0.52, "charge": -1.03, "hydrogen_bonds_accepted": 0, "angle_from_the_leaving_atom": 89}, {"atoms": "Si2–F13", "group": "F", "length_ang": 1.704, "bond_order": 0.5, "charge": -0.65, "hydrogen_bonds_accepted": 0, "angle_from_the_leaving_atom": 89}, {"atoms": "Si2–O16", "group": "OH", "length_ang": 1.787, "bond_order": 0.52, "charge": -0.86, "hydrogen_bonds_accepted": 1, "angle_from_the_leaving_atom": 92}], "other_changing_bonds": [{"atoms": "O12–H25", "length_ang": 1.473, "bond_order": 0.21}, {"atoms": "O14–H25", "length_ang": 1.047, "bond_order": 0.62}, {"atoms": "O14–H28", "length_ang": 1.14, "bond_order": 0.49}, {"atoms": "O15–H27", "length_ang": 1.045, "bond_order": 0.63}, {"atoms": "O15–H28", "length_ang": 1.293, "bond_order": 0.35}, {"atoms": "O16–H27", "length_ang": 1.481, "bond_order": 0.22}]}, {"point": "intermediate 3", "what": "an adduct", "molecules": "Si₅H₁₀O₆F₃⁻ + 2 H₂O", "free_energy_at_25_C_kJ_per_mol": {"ωB97M-V": 19.0, "PBE0-D3(BJ)": 33.8, "r²SCAN-D4": 16.9, "LC-ωPBE-D3(BJ)": 29.1, "ωB97M-V in C-PCM": 14.2}, "energy_without_thermal_terms_by_ωB97M-V_kJ_per_mol": -67.8, "note": "It's the same molecule as intermediate 4, but for its conformer and any protons away from the centre, with a like group named as the one that leaves. So no saddle need be crossed between them.", "centre": "Si2", "centre's_charge": 1.93, "centre's_neighbours": [{"atoms": "Si2–O12", "group": "OH(Si), which leaves", "length_ang": 1.979, "bond_order": 0.33, "charge": -0.84, "hydrogen_bonds_accepted": 0}, {"atoms": "Si2–F1", "group": "F", "length_ang": 1.707, "bond_order": 0.5, "charge": -0.62, "hydrogen_bonds_accepted": 0, "angle_from_the_leaving_atom": 85}, {"atoms": "Si2–F3", "group": "F", "length_ang": 1.691, "bond_order": 0.52, "charge": -0.64, "hydrogen_bonds_accepted": 0, "angle_from_the_leaving_atom": 86}, {"atoms": "Si2–O4", "group": "O(Si)", "length_ang": 1.733, "bond_order": 0.55, "charge": -1.02, "hydrogen_bonds_accepted": 0, "angle_from_the_leaving_atom": 84}, {"atoms": "Si2–F13", "group": "F", "length_ang": 1.692, "bond_order": 0.52, "charge": -0.64, "hydrogen_bonds_accepted": 0, "angle_from_the_leaving_atom": 176}, {"atoms": "Si2–O16", "group": "OH", "length_ang": 1.746, "bond_order": 0.58, "charge": -0.89, "hydrogen_bonds_accepted": 1, "angle_from_the_leaving_atom": 89}]}, {"point": "saddle 4", "what": "Between the two ends of its descents, Si2–O12 breaks.", "unstable_mode_per_cm": "49i", "that_mode_mostly_changes": ["Si2–O12"], "free_energy_at_25_C_kJ_per_mol": {"ωB97M-V": 15.7, "PBE0-D3(BJ)": 27.3, "r²SCAN-D4": 13.4, "LC-ωPBE-D3(BJ)": 28.0, "ωB97M-V in C-PCM": 12.5}, "energy_without_thermal_terms_by_ωB97M-V_kJ_per_mol": -66.6, "note": "By ωB97M-V, with the thermal terms, it lies under a neighbouring minimum, and so is no barrier from that side.", "centre": "Si2", "centre's_charge": 1.98, "centre's_neighbours": [{"atoms": "Si2–O12", "group": "OH(Si), which leaves", "length_ang": 3.098, "bond_order": 0.04, "charge": -0.91, "hydrogen_bonds_accepted": 0}, {"atoms": "Si2–F1", "group": "F", "length_ang": 1.706, "bond_order": 0.52, "charge": -0.64, "hydrogen_bonds_accepted": 0, "angle_from_the_leaving_atom": 84}, {"atoms": "Si2–F3", "group": "F", "length_ang": 1.666, "bond_order": 0.55, "charge": -0.58, "hydrogen_bonds_accepted": 0, "angle_from_the_leaving_atom": 68}, {"atoms": "Si2–O4", "group": "O(Si)", "length_ang": 1.706, "bond_order": 0.6, "charge": -1.03, "hydrogen_bonds_accepted": 0, "angle_from_the_leaving_atom": 87}, {"atoms": "Si2–F13", "group": "F", "length_ang": 1.64, "bond_order": 0.58, "charge": -0.61, "hydrogen_bonds_accepted": 0, "angle_from_the_leaving_atom": 173}, {"atoms": "Si2–O16", "group": "OH", "length_ang": 1.69, "bond_order": 0.67, "charge": -0.88, "hydrogen_bonds_accepted": 1, "angle_from_the_leaving_atom": 75}]}, {"point": "the products' complex", "molecules": "Si₅H₁₀O₆F₃⁻ + 2 H₂O", "free_energy_at_25_C_kJ_per_mol": {"ωB97M-V": -8.4, "PBE0-D3(BJ)": 1.8, "r²SCAN-D4": -9.5, "LC-ωPBE-D3(BJ)": 0.6, "ωB97M-V in C-PCM": -9.0}, "energy_without_thermal_terms_by_ωB97M-V_kJ_per_mol": -93.5, "centre": "Si2", "centre's_charge": 1.98, "centre's_neighbours": [{"atoms": "Si2–O12", "group": "OH(Si), which leaves", "length_ang": 3.699, "bond_order": 0, "charge": -0.91, "hydrogen_bonds_accepted": 1}, {"atoms": "Si2–F1", "group": "F", "length_ang": 1.712, "bond_order": 0.5, "charge": -0.64, "hydrogen_bonds_accepted": 0}, {"atoms": "Si2–F3", "group": "F", "length_ang": 1.728, "bond_order": 0.47, "charge": -0.62, "hydrogen_bonds_accepted": 1}, {"atoms": "Si2–O4", "group": "O(Si)", "length_ang": 1.664, "bond_order": 0.66, "charge": -1.02, "hydrogen_bonds_accepted": 0}, {"atoms": "Si2–F13", "group": "F", "length_ang": 1.64, "bond_order": 0.59, "charge": -0.6, "hydrogen_bonds_accepted": 0}, {"atoms": "Si2–O16", "group": "OH", "length_ang": 1.656, "bond_order": 0.72, "charge": -0.89, "hydrogen_bonds_accepted": 1}]}], "barrier": {"at_25_C_kJ_per_mol": {"ωB97M-V": 47.8, "PBE0-D3(BJ)": 45.5, "r²SCAN-D4": 35.5, "LC-ωPBE-D3(BJ)": 42.0, "ωB97M-V in C-PCM": 50.0}, "range_over_the_methods_kJ_per_mol": 14.5, "that_range_as_percent_of_ωB97M-V's_barrier": 30, "by_ωB97M-V_it_runs": "from intermediate 1 to saddle 3", "its_parts_by_ωB97M-V_kJ_per_mol": {"energy_in_a_vacuum": 111.5, "the_continuum": -65.4, "zero_point_energy": -7.5, "thermal_enthalpy": -8.3, "minus_T_times_entropy": 17.5}, "the_same_rise_by_the_structures'_B3LYP-D4_kJ_per_mol": 50.8}, "rates": [{"celsius": 25, "barrier_by_ωB97M-V_kJ_per_mol": 47.8, "log10_of_the_rate_per_second_with_1_mol_per_L_of_etchant": {"ωB97M-V": 4.4, "PBE0-D3(BJ)": 4.8, "r²SCAN-D4": 6.6, "LC-ωPBE-D3(BJ)": 5.4, "ωB97M-V in C-PCM": 4.0}, "log10_of_the_dilute_rate_constant_from_the_separate_reactants_by_ωB97M-V_L_per_mol_s": 7.2}, {"celsius": 80, "barrier_by_ωB97M-V_kJ_per_mol": 50.6, "log10_of_the_rate_per_second_with_1_mol_per_L_of_etchant": {"ωB97M-V": 5.4, "PBE0-D3(BJ)": 5.1, "r²SCAN-D4": 7.2, "LC-ωPBE-D3(BJ)": 5.5, "ωB97M-V in C-PCM": 5.1}}], "another_path": {"mechanism": "associative: the centre takes a new group, and the bond breaks afterwards", "points": ["the reactants' complex", "saddle 1", "intermediate 1", "saddle 2", "intermediate 2", {"point": "saddle 5", "what": "Between the two ends of its descents, H26 moves from O14 to O4, H27 moves from O16 to O15 and H28 moves from O15 to O14.", "unstable_mode_per_cm": "412i", "that_mode_mostly_changes": ["O15–H28", "O14–H28"], "free_energy_at_25_C_kJ_per_mol": {"ωB97M-V": 33.8, "PBE0-D3(BJ)": 39.9, "r²SCAN-D4": 20.8, "LC-ωPBE-D3(BJ)": 38.2, "ωB97M-V in C-PCM": 35.8}, "energy_without_thermal_terms_by_ωB97M-V_kJ_per_mol": -47.9, "centre": "Si2", "centre's_charge": 1.92, "centre's_neighbours": [{"atoms": "Si2–O12", "group": "O(Si), which leaves", "length_ang": 1.761, "bond_order": 0.52, "charge": -1.03, "hydrogen_bonds_accepted": 0}, {"atoms": "Si2–F1", "group": "F", "length_ang": 1.718, "bond_order": 0.5, "charge": -0.66, "hydrogen_bonds_accepted": 0, "angle_from_the_leaving_atom": 92}, {"atoms": "Si2–F3", "group": "F", "length_ang": 1.724, "bond_order": 0.49, "charge": -0.65, "hydrogen_bonds_accepted": 0, "angle_from_the_leaving_atom": 91}, {"atoms": "Si2–O4", "group": "O(Si)", "length_ang": 1.83, "bond_order": 0.46, "charge": -0.97, "hydrogen_bonds_accepted": 1, "angle_from_the_leaving_atom": 90}, {"atoms": "Si2–F13", "group": "F", "length_ang": 1.705, "bond_order": 0.5, "charge": -0.65, "hydrogen_bonds_accepted": 0, "angle_from_the_leaving_atom": 177}, {"atoms": "Si2–O16", "group": "OH", "length_ang": 1.779, "bond_order": 0.53, "charge": -0.86, "hydrogen_bonds_accepted": 1, "angle_from_the_leaving_atom": 91}], "other_changing_bonds": [{"atoms": "O4–H26", "length_ang": 1.477, "bond_order": 0.21}, {"atoms": "O14–H26", "length_ang": 1.049, "bond_order": 0.62}, {"atoms": "O14–H28", "length_ang": 1.139, "bond_order": 0.49}, {"atoms": "O15–H27", "length_ang": 1.043, "bond_order": 0.63}, {"atoms": "O15–H28", "length_ang": 1.293, "bond_order": 0.35}, {"atoms": "O16–H27", "length_ang": 1.485, "bond_order": 0.21}]}, {"point": "intermediate 4", "what": "an adduct", "molecules": "Si₅H₁₀O₆F₃⁻ + 2 H₂O", "free_energy_at_25_C_kJ_per_mol": {"ωB97M-V": 18.9, "PBE0-D3(BJ)": 31.3, "r²SCAN-D4": 17.8, "LC-ωPBE-D3(BJ)": 27.6, "ωB97M-V in C-PCM": 15.1}, "energy_without_thermal_terms_by_ωB97M-V_kJ_per_mol": -67.8, "note": "It's the same molecule as intermediate 3, but for its conformer and any protons away from the centre, with a like group named as the one that leaves. So no saddle need be crossed between them.", "centre": "Si2", "centre's_charge": 1.94, "centre's_neighbours": [{"atoms": "Si2–O12", "group": "O(Si), which leaves", "length_ang": 1.74, "bond_order": 0.54, "charge": -1.03, "hydrogen_bonds_accepted": 0}, {"atoms": "Si2–F1", "group": "F", "length_ang": 1.688, "bond_order": 0.52, "charge": -0.64, "hydrogen_bonds_accepted": 0, "angle_from_the_leaving_atom": 170}, {"atoms": "Si2–F3", "group": "F", "length_ang": 1.687, "bond_order": 0.53, "charge": -0.64, "hydrogen_bonds_accepted": 0, "angle_from_the_leaving_atom": 96}, {"atoms": "Si2–O4", "group": "OH(Si)", "length_ang": 2.016, "bond_order": 0.31, "charge": -0.84, "hydrogen_bonds_accepted": 0, "angle_from_the_leaving_atom": 85}, {"atoms": "Si2–F13", "group": "F", "length_ang": 1.71, "bond_order": 0.5, "charge": -0.64, "hydrogen_bonds_accepted": 0, "angle_from_the_leaving_atom": 90}, {"atoms": "Si2–O16", "group": "OH", "length_ang": 1.738, "bond_order": 0.58, "charge": -0.89, "hydrogen_bonds_accepted": 1, "angle_from_the_leaving_atom": 92}]}, "intermediate 3", "saddle 4", "the products' complex"], "barrier_at_25_C_kJ_per_mol": {"ωB97M-V": 49.9, "PBE0-D3(BJ)": 47.5, "r²SCAN-D4": 37.7, "LC-ωPBE-D3(BJ)": 44.6, "ωB97M-V in C-PCM": 52.7}}, "net_reaction": {"about": "That bond's reaction with the neutral reagent, between separate molecules in the continuum with no explicit water, each at 1 mol/L but for water, which is pure. Against eight measured equilibria, ωB97M-V's net reactions are 28 kJ/mol (109%) too favourable for the four in which HF replaces a borate's OH, and 6 (47%) off on average for the rest. Against the NBS tables (Wagman et al., J. Phys. Chem. Ref. Data 11, Suppl. 2, 1982), ωB97M-V in SMD hydrates a lone HF 14 kJ/mol (43%) too weakly, and a water 4 kJ/mol (16%) too strongly, which by itself makes the side with HF too high.", "smiles": "F + F[Si]1(F)O[SiH2]O[SiH2]O[SiH2]O[SiH2]O1 >> O[SiH2]O[SiH2]O[SiH2]O[SiH2]O[Si](F)(F)F", "free_energy_at_25_C_kJ_per_mol": {"ωB97M-V": 4.1, "PBE0-D3(BJ)": 7.9, "r²SCAN-D4": 0.6, "LC-ωPBE-D3(BJ)": 8.1, "CCSD(T)": 8.0, "ωB97M-V in C-PCM": 9.8}, "energy_without_thermal_terms_by_ωB97M-V_kJ_per_mol": -32.6}, "other_saddles_or_held_points": {"about": "These are the structures' own B3LYP-D4 energies, with no thermal terms, above the reactants' complex. None is on the paths above.", "list": [{"between": ["the reactants' complex", "an adduct"], "is_a_saddle": true, "energy_kJ_per_mol": 13.4, "changing_bonds_ang": ["Si–O 2.33", "F–H 1.41", "O–H 1.04"]}, {"between": ["an adduct", "an adduct"], "is_a_saddle": true, "energy_kJ_per_mol": 30.3, "changing_bonds_ang": ["Si–F 2.09", "F–H 1.14", "O–H 1.21"]}, {"between": ["the products' complex", "intermediate 2"], "is_a_saddle": true, "energy_kJ_per_mol": 36.1, "changing_bonds_ang": ["Si–O 1.92", "O–H 1.25", "O–H 1.18", "O–H 1.65"]}]}, "starts_in_the_search": 10143, "series": ["SiF₂ in a ring of O and SiH₂, in which what changes is the ring's size", "SiF₂–O in the ring SiF₂O(SiH₂O)₄ with each etchant"], "structures_ang": {"the separate cluster": ["F -0.097 -2.881 -2.501", "Si 0.026 -1.600 -1.564", "F 1.368 -0.873 -2.027", "O 0.161 -2.073 -0.049", "Si 0.680 -1.972 1.514", "O 1.730 -0.728 1.640", "Si 2.090 0.814 1.212", "O 0.857 1.422 0.323", "Si -0.479 2.358 0.187", "O -1.751 1.401 -0.208", "Si -2.408 0.358 -1.279", "O -1.222 -0.645 -1.842", "H 1.383 -3.221 1.849", "H -0.504 -1.734 2.358", "H 3.304 0.798 0.377", "H 2.263 1.610 2.443", "H -0.253 3.339 -0.892", "H -0.782 2.997 1.482", "H -3.423 -0.448 -0.580", "H -2.944 1.081 -2.444"], "the reactants' complex": ["F -3.531 -0.773 1.670", "Si -2.228 -0.127 0.969", "F -2.437 1.410 1.342", "O -0.988 -0.808 1.704", "Si 0.239 -1.065 2.757", "O 1.672 -0.947 1.994", "Si 2.638 -0.758 0.691", "O 1.936 -1.405 -0.641", "Si 0.742 -2.364 -1.222", "O -0.374 -1.475 -2.013", "Si -1.766 -0.625 -2.076", "O -2.436 -0.474 -0.580", "F -0.255 1.131 -0.202", "O -1.511 3.241 -1.162", "O 0.684 2.447 1.840", "O 1.479 1.428 -2.145", "H 0.095 -2.441 3.272", "H 0.178 -0.063 3.837", "H 3.895 -1.485 0.959", "H 2.889 0.674 0.451", "H 1.345 -3.288 -2.200", "H 0.103 -3.080 -0.098", "H -1.534 0.691 -2.689", "H -2.740 -1.408 -2.863", "H -1.064 2.434 -0.799", "H -1.816 2.971 -2.040", "H 1.647 2.364 1.800", "H 0.353 1.925 1.061", "H 0.832 1.283 -1.405", "H 1.952 0.586 -2.212"], "saddle 1": ["F -3.489 -0.782 1.637", "Si -2.185 -0.117 0.923", "F -2.497 1.409 1.296", "O -0.984 -0.806 1.729", "Si 0.256 -1.043 2.765", "O 1.684 -0.953 1.984", "Si 2.640 -0.760 0.675", "O 1.923 -1.390 -0.657", "Si 0.754 -2.382 -1.235", "O -0.370 -1.522 -2.047", "Si -1.784 -0.705 -2.105", "O -2.440 -0.560 -0.604", "F -0.414 1.034 -0.117", "O -1.605 3.219 -1.102", "O 0.696 2.474 1.790", "O 1.351 1.451 -2.062", "H 0.118 -2.404 3.318", "H 0.219 -0.015 3.822", "H 3.898 -1.491 0.927", "H 2.890 0.674 0.440", "H 1.381 -3.309 -2.195", "H 0.118 -3.093 -0.106", "H -1.573 0.611 -2.725", "H -2.746 -1.509 -2.883", "H -1.179 2.404 -0.742", "H -1.170 3.361 -1.955", "H 1.653 2.403 1.664", "H 0.307 1.918 1.069", "H 0.705 1.259 -1.340", "H 1.842 0.623 -2.165"], "intermediate 1": ["F -2.226 -2.079 -1.639", "Si -0.809 -1.141 -1.900", "F -0.727 -1.761 -3.413", "O -0.065 -1.942 -0.651", "Si 1.468 -2.158 -0.139", "O 2.126 -0.761 0.450", "Si 2.990 0.539 -0.073", "O 2.062 1.882 -0.054", "Si 0.792 2.762 0.468", "O -0.617 2.103 -0.072", "Si -1.442 1.838 -1.482", "O -1.692 0.239 -1.655", "F 0.616 -0.242 -2.223", "O -3.141 -1.724 0.926", "O -1.646 0.341 2.029", "O 0.820 -0.377 3.058", "H 2.322 -2.648 -1.242", "H 1.424 -3.107 0.988", "H 3.468 0.305 -1.448", "H 4.105 0.735 0.874", "H 0.941 4.123 -0.082", "H 0.728 2.751 1.941", "H -0.670 2.414 -2.603", "H -2.766 2.475 -1.353", "H -2.975 -2.545 1.414", "H -2.850 -1.915 0.010", "H -2.149 -0.393 1.605", "H -1.382 0.931 1.300", "H 1.366 -0.496 2.262", "H -0.072 -0.151 2.702"], "saddle 2": ["F -0.381 -1.546 -2.109", "Si -0.017 -1.682 -0.462", "F -0.351 -3.303 -0.602", "O -0.634 -0.116 -0.215", "Si -1.298 0.999 -1.211", "O -0.170 1.628 -2.231", "Si 1.431 1.767 -2.528", "O 2.256 1.995 -1.131", "Si 2.366 1.903 0.499", "O 2.687 0.362 0.952", "Si 2.885 -1.150 0.331", "O 1.632 -1.547 -0.629", "F -0.050 -1.895 1.214", "O -0.997 0.625 2.441", "O -3.511 -0.403 1.977", "O -2.874 -2.080 -0.153", "H -1.780 2.094 -0.342", "H -2.400 0.461 -2.029", "H 1.634 2.952 -3.383", "H 1.936 0.539 -3.173", "H 3.485 2.763 0.929", "H 1.089 2.327 1.106", "H 4.102 -1.173 -0.508", "H 3.014 -2.067 1.482", "H -0.733 0.333 1.538", "H -0.966 1.593 2.404", "H -3.101 -1.522 0.626", "H -2.649 0.001 2.243", "H -2.783 -2.976 0.202", "H -3.819 -0.880 2.762"], "intermediate 2": ["F 2.517 0.830 1.483", "Si 1.138 -0.141 1.429", "F 2.066 -1.538 1.787", "O 1.255 -0.504 -0.267", "Si 2.261 -1.509 -1.046", "O 2.113 -1.204 -2.666", "Si 1.219 -0.328 -3.716", "O -0.370 -0.396 -3.319", "Si -1.513 -0.349 -2.149", "O -1.356 0.980 -1.218", "Si -0.320 1.903 -0.324", "O 0.074 1.208 1.090", "F 0.827 0.046 3.079", "O -1.589 2.040 3.059", "O -2.509 -0.504 2.812", "O -0.416 -1.331 1.465", "H 3.684 -1.287 -0.705", "H 1.897 -2.931 -0.851", "H 1.653 1.085 -3.692", "H 1.376 -0.919 -5.058", "H -2.827 -0.283 -2.816", "H -1.406 -1.568 -1.316", "H -1.071 3.138 -0.004", "H 0.858 2.228 -1.156", "H -0.878 1.786 2.416", "H -1.132 2.188 3.901", "H -3.314 -0.498 2.271", "H -2.293 0.451 2.974", "H -0.709 -1.586 0.575", "H -1.235 -1.006 1.961"], "saddle 3": ["F 2.385 0.755 1.508", "Si 0.986 -0.238 1.430", "F 1.990 -1.603 1.784", "O 1.198 -0.498 -0.297", "Si 2.238 -1.483 -1.045", "O 2.167 -1.157 -2.670", "Si 1.245 -0.339 -3.741", "O -0.344 -0.468 -3.356", "Si -1.491 -0.183 -2.220", "O -1.178 1.189 -1.399", "Si -0.171 1.992 -0.367", "O -0.005 1.239 1.067", "F 0.719 0.020 3.093", "O -1.802 1.725 2.756", "O -2.500 -0.592 2.768", "O -0.468 -1.278 1.441", "H 3.650 -1.269 -0.652", "H 1.878 -2.913 -0.893", "H 1.622 1.091 -3.739", "H 1.435 -0.945 -5.073", "H -2.773 0.001 -2.929", "H -1.562 -1.341 -1.304", "H -0.852 3.278 -0.092", "H 1.114 2.242 -1.049", "H -1.001 1.591 2.094", "H -1.433 2.007 3.610", "H -1.674 -0.939 2.231", "H -2.195 0.661 2.859", "H -0.718 -1.536 0.543", "H -2.459 -1.009 3.643"], "intermediate 3": ["F -1.338 -0.786 -0.041", "Si 0.077 -0.811 -0.995", "F -0.868 -0.438 -2.346", "O 1.056 -0.909 0.433", "Si 1.322 -1.961 1.621", "O -0.067 -2.569 2.270", "Si -1.611 -2.245 2.688", "O -1.824 -0.650 2.990", "Si -1.843 0.907 2.499", "O -0.358 1.380 1.997", "Si 0.610 1.852 0.772", "O 0.143 1.139 -0.662", "F -0.064 -2.482 -1.212", "O -0.120 2.662 -2.712", "O 1.621 1.084 -4.010", "O 1.486 -0.656 -2.015", "H 2.063 -1.260 2.696", "H 2.095 -3.138 1.159", "H -2.540 -2.703 1.637", "H -1.881 -2.953 3.957", "H -2.173 1.716 3.690", "H -2.841 1.109 1.431", "H 2.008 1.561 1.118", "H 0.423 3.301 0.536", "H -0.028 1.744 -1.471", "H -1.003 2.623 -3.110", "H 1.582 0.391 -3.286", "H 0.475 2.150 -3.326", "H 2.302 -0.698 -1.500", "H 1.299 0.640 -4.808"], "saddle 4": ["F -1.305 -2.763 0.829", "Si 0.066 -1.779 1.084", "F 0.037 -1.492 -0.557", "O 1.275 -0.592 1.282", "Si 2.038 0.547 0.428", "O 2.833 -0.076 -0.878", "Si 2.580 -0.779 -2.331", "O 1.268 -0.127 -3.063", "Si -0.331 -0.195 -3.394", "O -1.199 0.654 -2.297", "Si -2.396 0.520 -1.172", "O -1.861 0.538 0.366", "F 1.054 -3.072 1.291", "O -1.063 2.676 1.751", "O -0.108 1.091 3.736", "O -0.604 -1.294 2.558", "H 3.075 1.152 1.292", "H 1.105 1.581 -0.067", "H 3.755 -0.480 -3.173", "H 2.396 -2.236 -2.172", "H -0.517 0.452 -4.708", "H -0.785 -1.602 -3.417", "H -3.305 1.665 -1.412", "H -3.083 -0.774 -1.369", "H -1.586 1.380 0.823", "H -1.805 3.188 2.109", "H -1.440 -1.730 2.776", "H 0.851 1.168 3.845", "H -0.249 0.203 3.316", "H -0.694 2.175 2.526"], "the products' complex": ["F -0.095 1.808 1.829", "Si -0.720 2.003 0.247", "F -1.382 2.251 -1.330", "O -1.753 0.714 0.447", "Si -2.240 -0.202 1.708", "O -1.053 -1.204 2.240", "Si 0.541 -1.462 2.465", "O 1.362 -1.256 1.048", "Si 1.355 -1.831 -0.499", "O -0.135 -1.690 -1.129", "Si -1.413 -1.436 -2.114", "O -1.372 0.045 -2.823", "F -1.285 3.484 0.668", "O 2.971 1.123 1.041", "O 1.278 1.273 -3.094", "O 0.781 1.873 -0.440", "H -3.346 -1.057 1.236", "H -2.677 0.649 2.836", "H 1.110 -0.505 3.431", "H 0.699 -2.860 2.914", "H 2.331 -1.029 -1.255", "H 1.718 -3.264 -0.466", "H -2.638 -1.620 -1.311", "H -1.349 -2.398 -3.234", "H -1.479 0.852 -2.267", "H 2.584 0.242 1.207", "H 3.048 1.528 1.918", "H 0.471 0.764 -3.288", "H 1.536 1.682 0.165", "H 1.148 1.525 -2.150"], "saddle 5": ["F 0.726 2.274 -2.048", "Si 1.052 0.814 -1.202", "F 2.510 1.527 -0.622", "O 1.490 -0.729 -0.322", "Si 1.286 -1.064 1.259", "O -0.280 -1.377 1.668", "Si -1.857 -0.983 1.593", "O -2.183 0.374 2.453", "Si -2.367 2.002 2.352", "O -0.919 2.744 2.191", "Si 0.387 2.660 1.170", "O 0.182 1.365 0.226", "F 1.885 0.203 -2.559", "O 1.751 -2.695 -1.876", "O -0.335 -2.175 -2.991", "O -0.430 0.075 -1.852", "H 2.010 -2.332 1.515", "H 1.803 -0.008 2.151", "H -2.617 -2.087 2.211", "H -2.272 -0.772 0.189", "H -3.224 2.309 1.186", "H -2.974 2.464 3.614", "H 1.578 2.577 2.044", "H 0.421 3.930 0.407", "H 1.686 -3.516 -1.360", "H 1.719 -1.892 -1.202", "H -0.427 -1.230 -2.562", "H 0.783 -2.550 -2.460", "H -1.164 0.132 -1.227", "H -0.219 -2.039 -3.945"], "intermediate 4": ["F 0.036 1.320 2.972", "Si 0.081 -0.020 1.947", "F -0.657 -1.051 3.060", "O 1.073 1.207 0.692", "Si 1.568 0.840 -0.857", "O 0.309 0.576 -1.862", "Si -0.929 -0.337 -2.409", "O -0.476 -1.900 -2.581", "Si -0.441 -3.380 -1.869", "O 0.686 -3.425 -0.688", "Si 1.106 -2.612 0.691", "O 0.283 -1.213 0.697", "F 1.625 -0.409 2.571", "O 0.613 3.721 1.084", "O -1.985 3.089 0.820", "O -1.412 0.530 1.248", "H 2.252 2.057 -1.339", "H 2.472 -0.317 -0.830", "H -2.062 -0.259 -1.462", "H -1.299 0.177 -3.740", "H -0.060 -4.363 -2.899", "H -1.778 -3.663 -1.302", "H 2.572 -2.432 0.629", "H 0.748 -3.472 1.842", "H 0.943 2.200 0.890", "H 0.940 4.260 0.347", "H -0.370 3.646 0.947", "H -2.318 3.165 -0.086", "H -1.719 -0.046 0.535", "H -1.800 2.113 0.952"]}, "run_times": ["search by a learned potential (OrbMol-v2) plus a model of solvation (30 atoms): 1,173 s on 32 vCPUs (AMD EPYC).", "convergence of saddles, with the descents to their ends, by B3LYP-D4 in C-PCM water, in PySCF, 12 runs (30 atoms): 476 to 1,711 s each on 16 vCPUs (AMD EPYC, Intel Xeon).", "relaxation of the lowest candidates by B3LYP-D4 in C-PCM water, in PySCF, 9 runs (22 to 30 atoms): 46 to 1,100 s each on 16 vCPUs (AMD EPYC, Intel Xeon).", "vibrations by B3LYP-D4 in C-PCM water, in PySCF, 11 runs (30 atoms): 907 to 1,625 s each on 32 vCPUs (AMD EPYC, Intel Xeon).", "def2-TZVPD single points in PySCF, in four functionals in SMD water, and in ωB97M-V also in C-PCM and a vacuum, 16 runs (22 to 30 atoms): 392 to 1,683 s each on 8 vCPUs (AMD EPYC, Intel Xeon).", "search by a learned potential (OrbMol-v2) plus a model of solvation, 3 runs (10 to 22 atoms): 170 to 218 s each on 16 vCPUs (AMD EPYC, Intel Xeon).", "relaxation of the lowest candidates by B3LYP-D4 in C-PCM water, in PySCF (20 atoms): 521 s on 8 vCPUs (AMD EPYC).", "vibrations by B3LYP-D4 in C-PCM water, in PySCF, 2 runs (20 to 22 atoms): 702 to 848 s each on 16 vCPUs (AMD EPYC, Intel Xeon).", "relaxation of the lowest candidates by B3LYP-D4 in C-PCM water, in PySCF, 2 runs (2 to 10 atoms): 12 to 149 s each on 4 vCPUs (AMD EPYC, Intel Xeon).", "vibrations by B3LYP-D4 in C-PCM water, in PySCF, 2 runs (2 to 10 atoms): 7 to 75 s each on 4 vCPUs (AMD EPYC, Intel Xeon).", "search by a learned potential (OrbMol-v2) plus a model of solvation (2 atoms): 11 s on 4 vCPUs (AMD EPYC).", "def2-TZVPD single points in PySCF, in four functionals in SMD water, and in ωB97M-V also in C-PCM and a vacuum, 3 runs (2 to 20 atoms): 11 to 683 s each on 4 vCPUs (AMD EPYC, Intel Xeon)."]}